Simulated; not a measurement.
{"formula": "Sb2S3", "space_group": "C2/m", "property": "electronic permittivity and Born charges", "method": {"name": "HSE06 perturbation theory, with the ions held, on the structure from r²SCAN+rVV10", "program": "dft", "known_error": "In our tests of HSE06 on 19 crystals without moments, the electronic permittivity was typically 2% from the measured one, and at worst 35% too low."}, "notes": ["Those differ slightly, which adds to the error of any difference between the runs, and can by itself fail a check.", "The structure's stability wasn't tested in HSE06.", "The values leave out spin–orbit coupling.", "The remaining notes are on the crystal's structure and ground state.", "The gap in r²SCAN+rVV10 is typically 20 to 30% too narrow, by our tests."], "caution": "Some of these results are doubtful; see the notes after them.", "values": {"electronic_permittivity": null, "refractive_index": null, "principal_refractive_indices": null, "birefringence": null, "reflectance_below_the_gap": null, "electronic_polarisability_Å3_per_formula_unit": null, "electronic_permittivity_tensor": null, "born_charges_e": null}, "structure": {"cell": {"a": 13.762, "b": 3.805, "c": 11.176, "beta": 80.95}, "sites": [["Sb", "4i", 0.1284, 0, 0.4894], ["Sb", "4i", 0.2847, 0, 0.8319], ["S", "4i", 0.1342, 0, 1.0729], ["S", "4i", 0.2925, 0, 0.3682], ["S", "4i", 0.4263, 0, 0.6556]], "relaxed_in": "r²SCAN+rVV10", "starting_structure": "a guess, made by putting other elements into a known structure and scaling its cell"}, "ground_state": {"method": "r²SCAN+rVV10", "program": "dft", "energy_above_hull_meV_per_atom": 50, "magnetic_order": "none"}, "notes_on_the_results": {"notes": ["The numbers that follow are only as calculated, and are too unsure to count as results. The response to a field didn't converge with the k-points of our usual mesh, and a run on a finer one gave no result.", "Electronic permittivity ε∞, with the ions held: 9.59 along b, and from 5.63 to 8.33 in the plane of a and c, with a mean of 7.85. Well below the gap and above the vibrations, the mean gives a refractive index of 2.802, and the birefringence is 0.724.", "Born charges in e, as means over directions: Sb1 +4.32 (principal values +2.10, +4.17 and +6.68), Sb2 +3.86 (principal values +0.87, +4.43 and +6.27), S1 −2.44 (principal values −3.79, −3.06 and −0.45), S2 −2.81 (principal values −3.62, −3.38 and −1.41), S3 −2.93 (principal values −3.82, −3.70 and −1.28).", "Where the gap without exact exchange is narrow or closed, as it is here, HSE06's electronic permittivity can be far off.", "The remaining notes are on the crystal's structure and ground state.", "The crystal's relaxation moved far from the starting structure.", "Started from a learned potential's guess instead, DFT relaxes the crystal into another form, with space group C2/m and 26.08 Å³ per atom, which is 12 meV per atom lower.", "The crystal lies 50 meV per atom above another structure of this formula, one from the Materials Project in space group Pnma."]}, "run_times": {"this_property": ["HSE06 single point (10 atoms, 36 k-points): 16 s on 16 vCPUs (AMD EPYC).", "HSE06 DFPT permittivity and Born charges with their ground state (10 atoms, 36 k-points): 17 min on 32 vCPUs (AMD EPYC).", "r²SCAN DFPT permittivity and Born charges with their ground state (10 atoms, 36 k-points): 74 s on 16 vCPUs (AMD EPYC).", "r²SCAN DFPT permittivity and Born charges with their ground state (10 atoms, 96 k-points, further k-points of its own for the field's response): 35 s on 16 vCPUs (AMD EPYC).", "HSE06 DFPT permittivity and Born charges with their ground state, unfinished (10 atoms, 144 k-points): 10 h on 32 vCPUs (AMD EPYC).", "Together these used 330 vCPU-hours."]}}